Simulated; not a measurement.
{"formula": "Ti5Fe4Ni", "space_group": "P4/mmm", "property": "magnetocrystalline anisotropy and orbital moments", "method": {"name": "r²SCAN with spin–orbit coupling, in the projected form, by second variation, summed by tetrahedra", "program": "dft", "known_error": "On 20 ferromagnetic metals in our tests, given their measured structures and orders, it had the measured easy direction for 16 and the anisotropy constant within a factor of two for 10, but another order can reverse its sign. r²SCAN has no unique form for spins that can tilt. On 60 random magnets with small cells, in the DFT code but with smearing, older PAW data and coarser k-meshes, the spin–orbit part in its multicollinear form, which we trust less, differed from the projected form's by a median of 21%, and had the other sign for 6. In the projected form, second variation came within 10% of self-consistent runs for 56 of the 58 of those that had both."}, "notes": ["The anisotropy is for 0 K, and includes the dipolar energy. We haven't tested the orbital moments against measurements.", "An element's sites are numbered as they come in the structure.", "The remaining notes are on the crystal's structure and ground state.", "r²SCAN puts the magnetic metals Cr, Fe and Co too low in energy beside many of their compounds, so one that has been made can seem unstable, most of all where that element is among its competing phases.", "r²SCAN can give a metal moments that are too large, or that the real one lacks, and can choose the wrong order."], "values": {"anisotropy_constant_MJ_per_m3": -0.07, "anisotropy_energy_meV_per_magnetic_atom": -0.014, "easy_plane_at_right_angles_to": "c", "direction_is_clear_of_the_k_point_error": true, "spin_magnetisation_T": 0.12, "orbital_moments_μB": {"spins along c": {"Ti1": -0.013, "Ti2": -0.014, "Ti3": -0.01, "Fe1": 0.019, "Fe2": 0.022, "Ni": 0.016}, "spins along a": {"Ti1": -0.014, "Ti2": -0.014, "Ti3": -0.01, "Fe1": 0.02, "Fe2": 0.022, "Ni": 0.025}}}, "structure": {"cell": {"a": 2.97, "c": 14.874}, "sites": [["Ti", "1a", 0, 0, 0], ["Ti", "2g", 0, 0, 0.1986], ["Ti", "2g", 0, 0, 0.3965], ["Fe", "2h", 0.5, 0.5, 0.1], ["Fe", "2h", 0.5, 0.5, 0.3017], ["Ni", "1d", 0.5, 0.5, 0.5]], "relaxed_in": "r²SCAN", "starting_structure": "a calculated one from the Alexandria database"}, "ground_state": {"method": "r²SCAN", "program": "dft", "energy_above_hull_meV_per_atom": 16, "magnetic_order": "ferrimagnetic"}, "notes_on_the_results": {"notes": ["Spin–orbit coupling is added to the collinear state by second variation. In r²SCAN the spin moments within atomic spheres are Ti1 −0.60, Ti2 −0.61, Ti3 −0.35, Fe1 1.09, Fe2 1.40, Ni 0.36 μB. The magnetic atoms are taken to be those of Fe1 and Fe2.", "The spins lie in the plane at right angles to c. Along c they cost 0.0143 meV per magnetic atom more, so K = −0.070 MJ/m³, to within about 0.009 from the k-points and how they are summed.", "In meV per magnetic atom, the energy along a less that along c is made of −0.0163 from spin–orbit coupling in second variation with smearing, +0.0036 from removing the smearing and −0.0016 from the dipolar fields between the atoms (without a sample's shape). Half the change in each element's spin–orbit energy is Ti −0.0026, Fe −0.0146, Ni +0.0009. That splits what two elements cause together equally between them, and would add up to the first part if second order were exact.", "Orbital moments are means over a site's atoms, projected on orthogonalised (Löwdin) atomic orbitals, in second variation, and positive where parallel to the atom's spin.", "The anisotropy field 2|K|/M would be 1.41 T, but no field, magnetic hardness or energy product is given as a value where μ₀M is under 0.2 T.", "The dipolar part is summed over the spin density of the run without spin–orbit coupling. It leaves out each atom's field on itself, taking an atom to be all the points that lie nearest to it.", "In its projected form, r²SCAN sees the spin density only along the direction that is being tested, so a tilt of the spins away from that direction has no exchange field.", "The finest k-mesh has 4,056 points. The directions' energies are summed on it by tetrahedra, which have no smearing but converge more slowly with the k-mesh. The density, the spin and orbital moments and the elements' shares have a Gaussian smearing of 0.1 eV. The PAW data and the cutoff, of 561 eV, are the defaults of the DFT code."]}, "run_times": {"this_property": ["r²SCAN single point (10 atoms, 507 k-points, spin-polarised): 43 s on 4 vCPUs (Intel Xeon).", "NumPy and SciPy, dipolar sum over the spin density: 7 s on 4 vCPUs (Intel Xeon).", "r²SCAN single point with force-theorem magnetic anisotropy, continued from the converged state (10 atoms, 507 k-points, 4,056-point k-mesh for the non-self-consistent bands, spin-polarised): 5.6 min on 4 vCPUs (Intel Xeon).", "Together these used 26 vCPU-minutes."]}}